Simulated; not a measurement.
{"formula": "ScMoB3", "space_group": "Cmcm", "property": "Bader charges", "method": {"name": "r²SCAN, with Bader's analysis of the density", "program": "our DFT code", "known_error": "In our tests on over 100 crystals, our DFT code's and VASP's mean charges of an element differed by 0.01 e in the median, and by about 0.3 e at most, in perchlorates, where our DFT code's match a calculation with all the electrons."}, "notes": ["Sites are numbered by element in the order of the structure's list, and are given only where an element's atoms differ by 0.05 e or more.", "A Bader charge is not an oxidation state: in a salt it's usually smaller, and in an alloy it also counts how the atoms share the space.", "Our own script averages the atoms' charges, and gives any maximum of the density on a bond between two like atoms of a non-metal or metalloid to those atoms.", "Electrons between the atoms, as in an electride, count as an atom's unless the density has a maximum there."], "values": {"mean_charges_e": {"Sc": 1.57, "Mo": 0.72, "B": -0.76}, "charges_of_unlike_sites_e": {"B1": -0.74, "B2": -0.76, "B3": -0.8}, "mean_basin_volumes_Å3": {"Sc": 8.7, "Mo": 13.4, "B": 9.2}}, "structure": {"cell": {"a": 3.324, "b": 19.254, "c": 3.108}, "sites": [["Sc", "4c", 0, 0.0712, 0.25], ["Mo", "4c", 0, 0.794, 0.25], ["B", "4c", 0, 0.382, 0.25], ["B", "4c", 0, 0.4766, 0.25], ["B", "4c", 0, 0.6674, 0.25]], "relaxed_in": "r²SCAN", "starting_structure": "a calculated one from the Open Quantum Materials Database"}, "ground_state": {"method": "r²SCAN", "program": "our DFT code", "energy_above_hull_meV_per_atom": 40, "magnetic_order": "none"}, "run_times": {"this_property": ["Our DFT code, r²SCAN single point with Bader charges (10 atoms, 900 k-points): 22 s on 4 vCPUs (AMD EPYC)."]}}